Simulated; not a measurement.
{"formula": "BeP2", "space_group": "C2/c", "property": "phonon spectrum", "method": {"name": "harmonic phonons by finite displacements in r²SCAN", "program": "The DFT code for the forces and phonopy 4.13 for the interpolation, with our own scripts for the force constants and sums", "known_error": "In our tests of r²SCAN on insulators without moments, the highest optical frequency at Γ, without any longitudinal shift, was typically 1.3% from the measured one (91 crystals) and the entropy at 298 K 1.2% (62), with nine in ten within about 6 and 4%, but one soft polar mode was 30% too low."}, "notes": ["The force constants are from frozen waves at 6 distinct wavevectors, on a superlattice that is at least 14 Å across.", "The LO–TO splitting is from Born charges and ε∞ found by perturbation theory with r²SCAN.", "The sums over the modes are given whether or not the crystal survives to each temperature, and leave out anharmonicity and thermal expansion.", "An instability between the calculated wavevectors could be missed, as could a weak one to a uniform strain.", "The Debye temperature is that of a Debye spectrum with the same mean frequency, and can lie far from the usual one, which rests on the sound waves.", "The dispersion's lines are in the reciprocal axes of the conventional cell, and run from Γ up to the wave that doubles the primitive cell. A point with * is interpolated, which is least sure for the lowest branches, and can make a real mode imaginary. At ζ = 0 the longitudinal modes have their shift for that direction.", "Wavevectors q are in the reciprocal axes of the conventional cell."], "structure": {"cell": {"a": 10.04, "b": 10.04, "c": 7.923, "beta": 108.42}, "sites": [["Be", "8f", 0.0835, 0.1865, 0.0766], ["Be", "8f", 0.1703, 0.4394, 0.4268], ["P", "4e", 0, 0.0669, 0.25], ["P", "4e", 0, 0.5578, 0.25], ["P", "8f", 0.0807, 0.312, 0.5796], ["P", "8f", 0.166, 0.064, 0.9159], ["P", "8f", 0.2463, 0.3122, 0.2531]], "relaxed_in": "r²SCAN", "starting_structure": "a calculated one from the Materials Project"}, "values": {"has_imaginary_modes": false, "highest_frequency_cm-1": 675, "optical_frequencies_at_gamma_cm-1": [136, 141, 143, 148, 152, 167, 174, 175, 185, 185, 191, 192, 209, 213, 217, 221, 226, 228, 263, 264, 265, 267, 303, 317, 326, 360, 374, 376, 386, 407, 407, 416, 432, 433, 434, 441, 453, 454, 463, 465, 468, 468, 469, 471, 488, 551, 552, 554, 554, 558, 560, 560, 560, 590, 593, 593, 594, 607, 609, 618, 618, 634, 640, 641, 647, 659, 661, 665, 665], "frequencies_at_zone_boundary_cm-1": {"q = (1/2, 1/2, 0)": [104, 114, 126, 130, 155, 159, 171, 175, 182, 185, 189, 196, 201, 205, 212, 214, 220, 226, 231, 245, 247, 255, 261, 264, 281, 282, 309, 319, 331, 341, 355, 364, 396, 399, 404, 404, 420, 428, 442, 452, 459, 463, 467, 469, 472, 473, 474, 476, 546, 547, 554, 559, 562, 565, 567, 567, 577, 578, 583, 593, 598, 602, 602, 612, 628, 634, 647, 649, 656, 658, 662, 668], "q = (1/2, 1/2, 1/2)": [110, 112, 124, 125, 138, 141, 144, 165, 171, 173, 193, 195, 205, 209, 215, 220, 228, 230, 237, 241, 260, 261, 267, 282, 284, 287, 306, 317, 325, 336, 357, 364, 399, 400, 403, 415, 420, 420, 442, 446, 453, 458, 463, 471, 472, 473, 479, 480, 546, 546, 554, 563, 567, 567, 570, 573, 576, 577, 585, 592, 597, 605, 605, 611, 630, 633, 651, 651, 659, 660, 663, 668], "q = (0, 0, 1/2)": [115, 115, 124, 124, 140, 140, 144, 144, 163, 163, 173, 173, 177, 177, 207, 207, 211, 211, 221, 221, 234, 234, 264, 264, 267, 267, 325, 325, 361, 361, 388, 388, 408, 408, 429, 429, 433, 433, 453, 453, 464, 464, 465, 465, 469, 469, 471, 471, 551, 551, 555, 555, 558, 558, 563, 563, 591, 591, 594, 594, 612, 612, 617, 617, 640, 640, 643, 643, 659, 659, 660, 660], "q = (1, 0, 0)": [150, 153, 157, 158, 160, 166, 166, 169, 184, 188, 197, 201, 205, 216, 224, 226, 229, 250, 251, 260, 265, 273, 282, 290, 291, 299, 301, 304, 306, 309, 319, 323, 385, 387, 396, 397, 412, 417, 445, 447, 450, 450, 464, 470, 470, 475, 482, 483, 540, 543, 555, 561, 564, 567, 571, 571, 575, 576, 578, 580, 586, 588, 590, 593, 626, 629, 640, 642, 662, 668, 669, 675], "q = (1, 0, 1/2)": [156, 156, 164, 164, 166, 166, 169, 169, 186, 186, 205, 205, 213, 213, 225, 225, 250, 250, 255, 255, 273, 273, 281, 281, 290, 290, 294, 294, 301, 301, 315, 315, 385, 385, 404, 404, 407, 407, 438, 438, 460, 460, 468, 468, 477, 477, 478, 478, 549, 549, 556, 556, 564, 564, 567, 567, 572, 572, 578, 578, 588, 588, 590, 590, 632, 632, 650, 650, 655, 655, 666, 666]}, "dispersion_cm-1": {"(ζ, 0, 0)": {"ζ = 0": [0, 0, 0, 136, 141, 143, 148, 152, 167, 174, 175, 185, 185, 191, 192, 209, 213, 217, 221, 226, 228, 263, 264, 265, 267, 303, 317, 326, 360, 374, 376, 386, 407, 407, 416, 432, 433, 434, 441, 453, 454, 463, 465, 467, 468, 469, 471, 488, 551, 552, 553, 555, 559, 560, 560, 560, 590, 593, 593, 594, 607, 609, 618, 618, 636, 640, 641, 647, 661, 661, 665, 665], "ζ = 1/2*": [89, 97, 140, 149, 156, 171, 173, 175, 184, 184, 184, 190, 202, 204, 213, 220, 221, 229, 231, 240, 248, 252, 255, 269, 274, 280, 287, 296, 340, 349, 365, 368, 403, 406, 406, 414, 417, 422, 444, 451, 452, 461, 465, 467, 472, 474, 477, 478, 544, 550, 552, 557, 559, 565, 566, 570, 579, 579, 586, 588, 597, 603, 605, 608, 632, 635, 637, 647, 653, 662, 665, 667], "ζ = 1": [150, 153, 157, 158, 160, 166, 166, 169, 184, 188, 197, 201, 205, 216, 224, 226, 229, 250, 251, 260, 265, 273, 282, 290, 291, 299, 301, 304, 306, 309, 319, 323, 385, 387, 396, 397, 412, 417, 445, 447, 450, 450, 464, 470, 470, 475, 482, 483, 540, 543, 555, 561, 564, 567, 571, 571, 575, 576, 578, 580, 586, 588, 590, 593, 626, 629, 640, 642, 662, 668, 669, 675]}, "(0, ζ, 0)": {"ζ = 0": [0, 0, 0, 136, 141, 143, 148, 152, 167, 174, 175, 185, 185, 191, 192, 209, 213, 217, 221, 226, 228, 263, 264, 265, 267, 303, 317, 326, 360, 374, 376, 386, 407, 407, 416, 432, 433, 434, 441, 453, 454, 463, 465, 467, 468, 469, 471, 488, 551, 552, 554, 554, 558, 560, 560, 562, 590, 593, 593, 594, 607, 609, 618, 618, 634, 640, 641, 649, 659, 663, 665, 665], "ζ = 1/2*": [91, 95, 135, 146, 148, 158, 166, 170, 178, 178, 186, 194, 200, 200, 211, 214, 216, 225, 229, 230, 230, 261, 268, 282, 289, 298, 307, 308, 350, 354, 356, 363, 396, 405, 407, 408, 410, 424, 436, 441, 457, 462, 467, 470, 473, 477, 477, 478, 544, 546, 557, 559, 560, 568, 568, 571, 576, 580, 587, 588, 598, 602, 605, 609, 627, 638, 640, 653, 656, 665, 665, 671], "ζ = 1": [150, 153, 157, 158, 160, 166, 166, 169, 184, 188, 197, 201, 205, 216, 224, 226, 229, 250, 251, 260, 265, 273, 282, 290, 291, 299, 301, 304, 306, 309, 319, 323, 385, 387, 396, 397, 412, 417, 445, 447, 450, 450, 464, 470, 470, 475, 482, 483, 540, 543, 555, 561, 564, 567, 571, 571, 575, 576, 578, 580, 586, 588, 590, 593, 626, 629, 640, 642, 662, 668, 669, 675]}, "(0, 0, ζ)": {"ζ = 0": [0, 0, 0, 136, 141, 143, 148, 152, 167, 174, 175, 185, 185, 191, 192, 209, 213, 217, 221, 226, 228, 263, 264, 265, 267, 303, 317, 326, 360, 374, 376, 386, 407, 407, 416, 432, 433, 434, 441, 453, 454, 463, 465, 467, 468, 469, 471, 488, 551, 552, 553, 554, 558, 559, 560, 560, 590, 593, 593, 594, 607, 609, 618, 623, 638, 640, 641, 647, 659, 661, 665, 665], "ζ = 1/4*": [64, 65, 92, 140, 145, 147, 148, 154, 160, 163, 164, 177, 178, 186, 188, 209, 211, 218, 221, 228, 241, 251, 251, 269, 285, 289, 309, 310, 362, 369, 387, 391, 408, 410, 422, 428, 431, 435, 447, 452, 453, 464, 465, 467, 468, 470, 471, 483, 551, 552, 554, 555, 558, 558, 561, 562, 590, 591, 594, 594, 608, 613, 616, 621, 638, 641, 642, 645, 658, 660, 662, 663], "ζ = 1/2": [115, 115, 124, 124, 140, 140, 144, 144, 163, 163, 173, 173, 177, 177, 207, 207, 211, 211, 221, 221, 234, 234, 264, 264, 267, 267, 325, 325, 361, 361, 388, 388, 408, 408, 429, 429, 433, 433, 453, 453, 464, 464, 465, 465, 469, 469, 471, 471, 551, 551, 555, 555, 558, 558, 563, 563, 591, 591, 594, 594, 612, 612, 617, 617, 640, 640, 643, 643, 659, 659, 660, 660]}}, "density_of_states": {"bin_width_cm-1": 40, "percent_of_modes": [0, 0, 2, 6, 9, 9, 7, 5, 4, 3, 7, 13, 0, 5, 13, 7, 8]}, "mean_frequency_cm-1": 399, "mean_frequency_by_element_cm-1": {"Be": 540, "P": 329}, "debye_temperature_of_the_mean_frequency_K": 766, "widest_gap_cm-1": 52, "branch_groups": [{"branches": 48, "range_cm-1": [0, 488], "kinetic_energy_percent": {"P": 91}}, {"branches": 24, "range_cm-1": [540, 675], "kinetic_energy_percent": {"Be": 82, "P": 18}}], "zero_point_energy_meV_per_atom": 74.3, "vibrational_free_energy_meV_per_atom": {"50 K": 74, "100 K": 74, "200 K": 67, "298 K": 55, "600 K": -18, "1000 K": -170}, "vibrational_entropy_J_per_K_mol_atoms": {"50 K": 0.4, "100 K": 2.6, "200 K": 9.1, "298 K": 15.5, "600 K": 30.1, "1000 K": 42.1}, "isochoric_heat_capacity_J_per_K_mol_atoms": {"50 K": 1.4, "100 K": 5.7, "200 K": 13.5, "298 K": 18.1, "600 K": 22.9, "1000 K": 24.2}, "isochoric_specific_heat_at_298_K_J_per_g_K": 0.766, "mean_on_site_force_constant_N_per_m": {"Be": 165, "P": 236}, "rms_displacement_along_one_axis_at_298_K_Å": {"Be": 0.081, "P": 0.07}, "rms_displacement_along_one_axis_at_0_K_Å": {"Be": 0.064, "P": 0.046}, "rms_displacement_by_axis_at_298_K_Å": {"Be": {"a": 0.081, "b": 0.082, "c": 0.081}, "P": {"a": 0.07, "b": 0.07, "c": 0.07}}}, "ground_state": {"method": "r²SCAN", "program": "dft", "energy_above_hull_meV_per_atom": 0, "magnetic_order": "none"}, "notes_on_the_results": {"notes": ["The optical frequencies at Γ are without the shift of the longitudinal modes, which takes none above the highest.", "The zone's boundary is listed only where a wave doubles the cell. The softest mode there has 89% of its kinetic energy on P and 11% on Be.", "The remaining notes are on the crystal's structure and ground state.", "At its size, the gap in r²SCAN is typically 20 to 40% too narrow, by our tests, and can be under half the real one."]}, "run_times": {"this_property": ["r²SCAN single point, 168 runs: from 8 s (24 atoms, 96 k-points) to 85 s (48 atoms, 48 k-points) on 16 vCPUs, summing to 78 min.", "r²SCAN DFPT permittivity and Born charges with their ground state (24 atoms, 60 k-points, 160-point k-mesh for the field's response in a reduced basis): 4.5 min on 16 vCPUs (Intel Xeon).", "phonopy, phonon spectrum and thermal properties from given force constants (24 atoms): 5 s on 4 vCPUs (AMD EPYC).", "phonopy, phonon density of states from given force constants (24 atoms): 3 s on 4 vCPUs (AMD EPYC).", "phonopy, phonon dispersion from given force constants (24 atoms): 1 s on 4 vCPUs (AMD EPYC).", "Together these used 22 vCPU-hours."]}}